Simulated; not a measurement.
{"formula": "C14H12BrClOS", "space_group": "P1", "property": "band gap", "method": {"name": "HSE06, without phonons or spin–orbit coupling, but for the values that name the coupling", "program": "dft", "known_error": "In our tests on crystals of molecules or rare-gas atoms, HSE06's gap was 2 to 4.6 eV narrower than our G₀W₀'s and 3.8 narrower than one measured band gap, though 0.3 above one edge of absorption."}, "notes": ["Coordinates of k are in the reciprocal axes of the conventional cell."], "structure": {"cell": {"a": 9.007, "b": 9.684, "c": 9.858, "alpha": 84.13, "beta": 62.04, "gamma": 62.55}, "sites": [["C", "1a", 0, 0, 0], ["C", "1a", 0.0041, 0.5095, 0.8686], ["C", "1a", 0.0118, 0.5227, 0.0046], ["C", "1a", 0.0281, 0.8116, 0.4277], ["C", "1a", 0.053, 0.8366, 0.5643], ["C", "1a", 0.0663, 0.5371, 0.4108], ["C", "1a", 0.0951, 0.0148, 0.7298], ["C", "1a", 0.1406, 0.035, 0.9828], ["C", "1a", 0.1902, 0.4147, 0.0149], ["C", "1a", 0.2374, 0.0472, 0.7129], ["C", "1a", 0.2627, 0.0558, 0.8399], ["C", "1a", 0.3539, 0.447, 0.907], ["C", "1a", 0.5051, 0.1827, 0.1507], ["C", "1a", 0.5073, 0.1635, 0.2914], ["C", "1a", 0.5663, 0.2842, 0.0598], ["C", "1a", 0.5721, 0.2459, 0.3372], ["C", "1a", 0.6332, 0.365, 0.1056], ["C", "1a", 0.6354, 0.3465, 0.2462], ["C", "1a", 0.6727, 0.656, 0.5689], ["C", "1a", 0.688, 0.7295, 0.9775], ["C", "1a", 0.6919, 0.7409, 0.1153], ["C", "1a", 0.7516, 0.7571, 0.5347], ["C", "1a", 0.7909, 0.4945, 0.5237], ["C", "1a", 0.8438, 0.6126, 0.8546], ["C", "1a", 0.854, 0.6385, 0.1281], ["C", "1a", 0.9487, 0.6989, 0.4553], ["C", "1a", 0.977, 0.9895, 0.8727], ["C", "1a", 0.9878, 0.4351, 0.445], ["H", "1a", 0.0807, 0.3093, 0.4094], ["H", "1a", 0.1247, 0.4183, 0.7723], ["H", "1a", 0.1639, 0.7724, 0.3212], ["H", "1a", 0.1654, 0.4244, 0.1337], ["H", "1a", 0.2196, 0.4911, 0.3489], ["H", "1a", 0.2356, 0.2925, 0.9789], ["H", "1a", 0.329, 0.0646, 0.6005], ["H", "1a", 0.3655, 0.4603, 0.7915], ["H", "1a", 0.3758, 0.078, 0.8275], ["H", "1a", 0.4599, 0.1164, 0.1107], ["H", "1a", 0.4588, 0.0851, 0.3628], ["H", "1a", 0.5195, 0.7035, 0.6312], ["H", "1a", 0.5629, 0.81, 0.9665], ["H", "1a", 0.5682, 0.828, 0.2134], ["H", "1a", 0.6867, 0.4398, 0.0315], ["H", "1a", 0.6882, 0.4077, 0.2829], ["H", "1a", 0.6598, 0.8829, 0.5707], ["H", "1a", 0.7306, 0.4147, 0.5497], ["H", "1a", 0.8396, 0.6004, 0.7486], ["H", "1a", 0.8576, 0.648, 0.235], ["H", "1a", 0.8671, 0.9622, 0.8868], ["H", "1a", 0.9101, 0.9797, 0.1116], ["H", "1a", 0.928, 0.9261, 0.4167], ["H", "1a", 0.9335, 0.8461, 0.6756], ["O", "1a", 0.2361, 0.0087, 0.4257], ["O", "1a", 0.5967, 0.1429, 0.8244], ["S", "1a", 0.0593, 0.0227, 0.5647], ["S", "1a", 0.5919, 0.2895, 0.8678], ["Br", "1a", 0.2821, 0.6586, 0.5557], ["Br", "1a", 0.3279, 0.6408, 0.9785], ["Cl", "1a", 0.1664, 0.0482, 0.1442], ["Cl", "1a", 0.5783, 0.2182, 0.5122]], "relaxed_in": "r²SCAN+rVV10", "starting_structure": "a measured one from the Crystallography Open Database"}, "values": {"band_gap_eV": 4.48, "gap_type": "indirect", "valence_top_at": "zone-boundary point k = (0, 0.5, −0.5)", "conduction_bottom_at": "zone-boundary point k = (0.5, 0.5, 0.5)", "least_direct_gap_eV": 4.52, "least_direct_gap_at": "zone-boundary point k = (0, 0, 0.5)", "band_gap_with_spin_orbit_eV": 4.47}, "ground_state": {"method": "r²SCAN+rVV10", "program": "dft", "energy_above_hull_meV_per_atom": 208, "band_gap_eV": 3.62, "magnetic_order": "none"}, "notes_on_the_results": {"notes": ["The gap with spin–orbit coupling is HSE06's, less the 0.01 eV that the coupling takes from the gap in r²SCAN on this structure."]}, "run_times": {"this_property": ["HSE06 single point with band energies (60 atoms, 8 k-points, bands at 5 k-points): 54 s on 32 vCPUs (Intel Xeon).", "r²SCAN single point, 2 runs (60 atoms): 32 s (3×3×3 k-mesh) and 59 s (4×4×4 k-mesh) on 16 vCPUs (Intel Xeon).", "r²SCAN single point with band energies, 2 runs (60 atoms, 3×3×3 k-mesh): 75 s (bands at 68 k-points) and 84 s (bands at 106 k-points) on 16 vCPUs (Intel Xeon).", "r²SCAN+SOC single point with band energies (60 atoms, 3×3×3 k-mesh, with a search for the band edges over many further k-points): 4.2 min on 16 vCPUs (Intel Xeon).", "Together these used 2.7 vCPU-hours.", "Of these, the runs added for a study of the band edges with spin–orbit coupling (methods run: r²SCAN, r²SCAN+SOC) used 2.2 vCPU-hours.", "A calculation may also rest on runs that weren't added for it."]}}